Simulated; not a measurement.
{"formula": "Cu6SnWS8", "space_group": "P-4m2", "property": "Bader charges", "method": {"name": "r²SCAN, with Bader's analysis of the density", "program": "our DFT code", "known_error": "In our tests on over 100 crystals, our DFT code's and VASP's mean charges of an element differed by 0.01 e in the median, and by about 0.3 e at most, in perchlorates, where our DFT code's match a calculation with all the electrons."}, "notes": ["A Bader charge is not an oxidation state: in a salt it's usually smaller, and in an alloy it also counts how the atoms share the space.", "Our own script averages the atoms' charges, and gives any maximum of the density on a bond between two like atoms of a non-metal or metalloid to those atoms.", "Electrons between the atoms, as in an electride, count as an atom's unless the density has a maximum there.", "The values leave out spin–orbit coupling.", "The remaining notes are on the crystal's structure and ground state.", "The ground state's two gaps alone don't show whether spin–orbit coupling has inverted the bands.", "r²SCAN puts Cu's and Ag's filled d levels too high, so such a compound's gap is typically 0.6 to 1.1 eV too narrow, and can close."], "structure": {"cell": {"a": 7.567, "c": 5.236}, "sites": [["Cu", "2g", 0, 0.5, 0.4933], ["Cu", "4h", 0.249, 0.249, 0], ["Sn", "1c", 0.5, 0.5, 0.5], ["W", "1d", 0, 0, 0.5], ["S", "4j", 0.2432, 0, 0.7449], ["S", "4k", 0.2349, 0.5, 0.7626]], "relaxed_in": "r²SCAN", "starting_structure": "a calculated one from the Materials Project"}, "values": {"mean_charges_e": {"Cu": 0.57, "Sn": 1.54, "W": 1.7, "S": -0.84}, "mean_basin_volumes_Å3": {"Cu": 13.4, "Sn": 18.1, "W": 15.8, "S": 23.2}}, "ground_state": {"method": "r²SCAN", "program": "our DFT code", "energy_above_hull_meV_per_atom": 51, "magnetic_order": "none"}, "notes_on_the_results": {"notes": ["The remaining notes are on the crystal's structure and ground state.", "The crystal lies 51 meV per atom above another structure of this formula, one from OQMD in space group F-43m."]}, "run_times": {"this_property": ["Our DFT code, r²SCAN single point with Bader charges (16 atoms, 700 k-points): 40 s on 16 vCPUs (Intel Xeon)."]}}